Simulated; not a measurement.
{"formula": "C28H26Cu2N6S4", "space_group": "P-1", "property": "effective masses", "method": {"name": "r²SCAN+rVV10 without spin–orbit coupling or phonons, as the bare bands' conductivity masses, averaged over each edge's carriers at 300 K", "program": "The DFT code and BoltzTraP2 26.3.1"}, "notes": ["A carrier's mass is the harmonic mean over directions.", "The distance to the next band is the least at one k-point, among the states within 0.1 eV of the edge.", "A density-of-states mass gives the effective density of states at 300 K, and can lie under the conductivity mass where a band isn't parabolic.", "Values are capped at 50 mₑ. A heavier mass is only rough, and the interpolation's noise can make it far too light.", "Coordinates of k are in the reciprocal axes of the conventional cell.", "The remaining notes are on the crystal's structure and ground state.", "r²SCAN+rVV10 puts Cu's and Ag's filled d levels too high, so such a compound's gap is typically 0.6 to 1.1 eV too narrow, and can close."], "caution": "Some of these results are doubtful; see the notes after them.", "values": {"electron_mass_mₑ": 13, "electron_masses_by_direction_mₑ": {"at 6° from [1−10]": 7.0, "along [110]": 13, "normal to the ab plane": "over 50"}, "electron_density_of_states_mass_mₑ": 7.6, "effective_density_of_conduction_states_at_300_K_per_cm3": 5.3e+20, "conduction_bottom_at": "zone-boundary point k = (0, 0.5, −0.5)", "distance_to_the_next_conduction_band_eV": 0.39, "hole_mass_mₑ": 3.2, "hole_masses_by_direction_mₑ": {"along c": 1.1, "at 19° from [110]": "over 50", "at 17° from [1−10]": "over 50"}, "hole_density_of_states_mass_mₑ": 8.3, "effective_density_of_valence_states_at_300_K_per_cm3": 6e+20, "valence_top_at": "zone-boundary point k = (0.5, 0, 0)", "distance_to_the_next_valence_band_eV": 0.05}, "structure": {"cell": {"a": 7.885, "b": 8.88, "c": 10.599, "alpha": 102.8, "beta": 95.1, "gamma": 106.43}, "sites": [["N", "2i", 0.0585, 0.3843, 0.0933], ["N", "2i", 0.1446, 0.581, 0.6393], ["N", "2i", 0.2551, 0.1739, 0.2149], ["H", "2i", 0.0109, 0.0581, 0.2611], ["H", "2i", 0.0428, 0.1841, 0.5521], ["H", "2i", 0.1088, 0.9544, 0.0888], ["H", "2i", 0.1089, 0.2646, 0.3487], ["H", "2i", 0.1573, 0.0664, 0.614], ["H", "2i", 0.1836, 0.8542, 0.8665], ["H", "2i", 0.2401, 0.9814, 0.3879], ["H", "2i", 0.3412, 0.1869, 0.4752], ["H", "2i", 0.3218, 0.6235, 0.0578], ["H", "2i", 0.3646, 0.9094, 0.6931], ["H", "2i", 0.3914, 0.5382, 0.828], ["H", "2i", 0.3895, 0.8321, 0.2674], ["H", "2i", 0.4128, 0.3961, 0.3374], ["Cu", "2i", 0.0185, 0.5105, 0.2533], ["C", "2i", 0.067, 0.3464, 0.9811], ["C", "2i", 0.0836, 0.0744, 0.5247], ["C", "2i", 0.1355, 0.1494, 0.3135], ["C", "2i", 0.201, 0.6089, 0.5453], ["C", "2i", 0.2133, 0.0961, 0.4261], ["C", "2i", 0.2202, 0.0637, 0.1004], ["C", "2i", 0.2881, 0.9694, 0.8811], ["C", "2i", 0.3231, 0.0885, 0.0017], ["C", "2i", 0.3899, 0.0001, 0.7858], ["C", "2i", 0.3953, 0.3145, 0.2416], ["C", "2i", 0.4318, 0.7354, 0.0747], ["C", "2i", 0.4655, 0.2376, 0.025], ["C", "2i", 0.4701, 0.8523, 0.1915], ["C", "2i", 0.4991, 0.3489, 0.1491], ["S", "2i", 0.0786, 0.2922, 0.8249], ["S", "2i", 0.2794, 0.6487, 0.4142]], "relaxed_in": "r²SCAN+rVV10", "starting_structure": "a measured one from the Crystallography Open Database"}, "ground_state": {"method": "r²SCAN+rVV10", "program": "dft", "energy_above_hull_meV_per_atom": 202, "magnetic_order": "none"}, "notes_on_the_results": {"notes": ["Electrons, whose edge lies at the zone-boundary point k = (0, 0.5, −0.5): 7.01 mₑ at 6° from [1−10], 12.7 along [110] and 280 normal to the ab plane, with a harmonic mean of 13.3. Their density-of-states mass, with all bands and valleys, is 7.62 mₑ. At the edge's own wavevector, the next band lies 0.56 eV higher. Among the states within 0.1 eV of the edge, that vertical distance falls to about 0.39 eV.", "Holes, whose edge lies at the zone-boundary point k = (0.5, 0, 0): 1.08 mₑ along c, 270 at 19° from [110] and 1000 at 17° from [1−10], with a harmonic mean of 3.22. Their density-of-states mass, with all bands and valleys, is 8.30 mₑ. At the edge's own wavevector, the next band lies 0.07 eV lower. Among the states within 0.1 eV of the edge, that vertical distance falls to about 0.05 eV.", "The gap of these bands, 0.64 eV, is well under HSE06's with spin–orbit coupling, 1.66, so their edges may be other states than the real ones, or have other shapes.", "The remaining notes are on the crystal's structure and ground state.", "Its volume ends 6% smaller than in the measured structure from which it began. The calculation leaves out thermal and zero-point expansion."], "on_the_method": {"known_error": "We have no test on bands as narrow as its electrons' and holes', whose masses depend strongly on the functional, and whose real carriers often hop as small polarons."}}, "run_times": {"this_property": ["r²SCAN+rVV10 single point with band energies, 5 runs (66 atoms, 36 k-points): from 25 s (bands at 42 k-points) to 80 s (bands at 287 k-points) on 16 vCPUs (AMD EPYC), summing to 5.0 min.", "BoltzTraP2, band interpolation and Boltzmann transport (66 atoms, 6 bands, 557 irreducible k-points): 5 s on 4 vCPUs (Intel Xeon).", "Together these used 81 vCPU-minutes."]}}